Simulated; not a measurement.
{"series": "An insertion into one of a surface atom's bonds (the etchant: CF₂; the atom's end groups: F₃; the atom's bonds to the solid: 1; the earlier steps: 1 × HF; the kind of bond: one to the solid)", "what_changes": "the surface and its site", "about": "These values are gathered from the members' own records, and the series may have further members that aren't given here. A pair of members is compared in the methods that have both. The methods disagree on it if two put it in opposite orders, each by more than any stated margin, and it's otherwise too close to tell if one is within that margin. Signs are counted likewise. A percentage is null where the mean size is within the margin. Agreement between methods doesn't show that they're right.", "quantities": [{"quantity": "the barrier from the lowest earlier minimum on the surface to the saddle, in eV", "methods_and_checks": ["Plane-wave PAW DFT on slabs in VASP 6.6.1, with no zero-point terms. A learned potential proposed the structures, r²SCAN+rVV10 converged them, and any other method is a single point on those. Where 17 saddles from the same search were set against experiments, mostly for small molecules on silicon and metals, r²SCAN+rVV10's energy from the gas was off by 0.38 eV on average (70% of their mean size), and too low in 16. Against seven measured activation energies of eliminations from silanes, halodisilanes and germanes in the gas, r²SCAN+rVV10 with zero-point terms was off by 0.18 eV on average (8%), and missed our mark on the changes between like reactions (0.28 eV off, or about 100% of their mean size). On those molecules ωB97M-V (7%) and CCSD(T) (5%) met our marks. These checks, and any counts of repeated searches, are from calculations in our DFT code, another code. The quickest 26 of 28 steps that were searched afresh in both codes had the same sort of outcome, though in one a search found only a part of the path. Their r²SCAN+rVV10 barriers and other energies differed by a mean 0.018 eV (under 2%), and by at most 0.05 eV but for two reaction energies (0.13 and 0.28 eV), whose searches probably found different products. The other 2 weren't compared. RPBE has no dispersion term, so can put a state that dispersion binds, as it does a large adsorbed molecule, far too high. The methods' agreement is therefore also counted without it. A value “on a cluster” is a hybrid's on the slab, corrected to the named method on a cluster that is cut from it, and so isn't independent of that hybrid's."], "members": [{"member": "amorphous SiO₂ with 4.1 F per nm²; site 2; (*O)SiF₃; bond to *O (a back bond)", "note": "Its own record lists a doubt.", "r²SCAN+rVV10": 0.39, "CCSD(T) on a cluster": 0.91, "HSE06-D3(BJ)": 0.61, "rev-vdW-DF2": 0.47, "RPBE": 1.02, "ωB97M-V on a cluster": 0.81}, {"member": "α-quartz SiO₂(0001) with 9.7 F per nm²; site 1; (*O)SiF₃; bond to *O (a back bond)", "note": "Its own record lists a doubt.", "r²SCAN+rVV10": 1.09, "CCSD(T) on a cluster": 1.63, "HSE06-D3(BJ)": 1.27, "rev-vdW-DF2": 1.06, "RPBE": 1.54, "ωB97M-V on a cluster": 1.49}], "agreement": {"margin": 0.03, "all methods but CCSD(T) on a cluster and RPBE and ωB97M-V on a cluster": {"on_each_member's_sign": {"agree": 2, "disagree": 0}, "on_each_pair's_order": {"agree": 1, "disagree": 0}}, "all methods": {"on_each_member's_sign": {"agree": 2, "disagree": 0}, "on_each_pair's_order": {"agree": 1, "disagree": 0}}, "HSE06-D3(BJ) against r²SCAN+rVV10": {"on_each_member's_sign": {"agree": 2, "disagree": 0}, "on_each_pair's_order": {"agree": 1, "disagree": 0}, "mean_difference": 0.2, "mean_absolute_difference_as_percent_of_the_mean_size": 27.0, "mean_absolute_difference_in_changes_between_members_as_percent_of_their_mean_size": 5.7}, "rev-vdW-DF2 against r²SCAN+rVV10": {"on_each_member's_sign": {"agree": 2, "disagree": 0}, "on_each_pair's_order": {"agree": 1, "disagree": 0}, "mean_difference": 0.025, "mean_absolute_difference_as_percent_of_the_mean_size": 7.4, "mean_absolute_difference_in_changes_between_members_as_percent_of_their_mean_size": 15.7}, "CCSD(T) on a cluster against r²SCAN+rVV10": {"on_each_member's_sign": {"agree": 2, "disagree": 0}, "on_each_pair's_order": {"agree": 1, "disagree": 0}, "mean_difference": 0.53, "mean_absolute_difference_as_percent_of_the_mean_size": 71.6, "mean_absolute_difference_in_changes_between_members_as_percent_of_their_mean_size": 2.9}, "RPBE against r²SCAN+rVV10": {"on_each_member's_sign": {"agree": 2, "disagree": 0}, "on_each_pair's_order": {"agree": 1, "disagree": 0}, "mean_difference": 0.54, "mean_absolute_difference_as_percent_of_the_mean_size": 73.0, "mean_absolute_difference_in_changes_between_members_as_percent_of_their_mean_size": 25.7}, "ωB97M-V on a cluster against r²SCAN+rVV10": {"on_each_member's_sign": {"agree": 2, "disagree": 0}, "on_each_pair's_order": {"agree": 1, "disagree": 0}, "mean_difference": 0.41, "mean_absolute_difference_as_percent_of_the_mean_size": 55.4, "mean_absolute_difference_in_changes_between_members_as_percent_of_their_mean_size": 2.9}}}, {"quantity": "the largest rise on the whole way from the reactants to the products, any desorption included, in eV", "methods_and_checks": ["Plane-wave PAW DFT on slabs in VASP 6.6.1, with no zero-point terms. A learned potential proposed the structures, r²SCAN+rVV10 converged them, and any other method is a single point on those. Where 17 saddles from the same search were set against experiments, mostly for small molecules on silicon and metals, r²SCAN+rVV10's energy from the gas was off by 0.38 eV on average (70% of their mean size), and too low in 16. Against seven measured activation energies of eliminations from silanes, halodisilanes and germanes in the gas, r²SCAN+rVV10 with zero-point terms was off by 0.18 eV on average (8%), and missed our mark on the changes between like reactions (0.28 eV off, or about 100% of their mean size). On those molecules ωB97M-V (7%) and CCSD(T) (5%) met our marks. These checks, and any counts of repeated searches, are from calculations in our DFT code, another code. The quickest 26 of 28 steps that were searched afresh in both codes had the same sort of outcome, though in one a search found only a part of the path. Their r²SCAN+rVV10 barriers and other energies differed by a mean 0.018 eV (under 2%), and by at most 0.05 eV but for two reaction energies (0.13 and 0.28 eV), whose searches probably found different products. The other 2 weren't compared. RPBE has no dispersion term, so can put a state that dispersion binds, as it does a large adsorbed molecule, far too high. The methods' agreement is therefore also counted without it. A value “on a cluster” is a hybrid's on the slab, corrected to the named method on a cluster that is cut from it, and so isn't independent of that hybrid's."], "members": [{"member": "amorphous SiO₂ with 4.1 F per nm²; site 2; (*O)SiF₃; bond to *O (a back bond)", "note": "Its own record lists a doubt.", "r²SCAN+rVV10": 0.39, "CCSD(T) on a cluster": 0.91, "HSE06-D3(BJ)": 0.61, "rev-vdW-DF2": 0.47, "RPBE": 1.08, "ωB97M-V on a cluster": 0.81}, {"member": "α-quartz SiO₂(0001) with 9.7 F per nm²; site 1; (*O)SiF₃; bond to *O (a back bond)", "note": "Its own record lists a doubt.", "r²SCAN+rVV10": 1.09, "CCSD(T) on a cluster": 1.63, "HSE06-D3(BJ)": 1.27, "rev-vdW-DF2": 1.06, "RPBE": 1.63, "ωB97M-V on a cluster": 1.49}], "agreement": {"margin": 0.03, "all methods but CCSD(T) on a cluster and RPBE and ωB97M-V on a cluster": {"on_each_member's_sign": {"agree": 2, "disagree": 0}, "on_each_pair's_order": {"agree": 1, "disagree": 0}}, "all methods": {"on_each_member's_sign": {"agree": 2, "disagree": 0}, "on_each_pair's_order": {"agree": 1, "disagree": 0}}, "HSE06-D3(BJ) against r²SCAN+rVV10": {"on_each_member's_sign": {"agree": 2, "disagree": 0}, "on_each_pair's_order": {"agree": 1, "disagree": 0}, "mean_difference": 0.2, "mean_absolute_difference_as_percent_of_the_mean_size": 27.0, "mean_absolute_difference_in_changes_between_members_as_percent_of_their_mean_size": 5.7}, "rev-vdW-DF2 against r²SCAN+rVV10": {"on_each_member's_sign": {"agree": 2, "disagree": 0}, "on_each_pair's_order": {"agree": 1, "disagree": 0}, "mean_difference": 0.025, "mean_absolute_difference_as_percent_of_the_mean_size": 7.4, "mean_absolute_difference_in_changes_between_members_as_percent_of_their_mean_size": 15.7}, "CCSD(T) on a cluster against r²SCAN+rVV10": {"on_each_member's_sign": {"agree": 2, "disagree": 0}, "on_each_pair's_order": {"agree": 1, "disagree": 0}, "mean_difference": 0.53, "mean_absolute_difference_as_percent_of_the_mean_size": 71.6, "mean_absolute_difference_in_changes_between_members_as_percent_of_their_mean_size": 2.9}, "RPBE against r²SCAN+rVV10": {"on_each_member's_sign": {"agree": 2, "disagree": 0}, "on_each_pair's_order": {"agree": 1, "disagree": 0}, "mean_difference": 0.615, "mean_absolute_difference_as_percent_of_the_mean_size": 83.1, "mean_absolute_difference_in_changes_between_members_as_percent_of_their_mean_size": 21.4}, "ωB97M-V on a cluster against r²SCAN+rVV10": {"on_each_member's_sign": {"agree": 2, "disagree": 0}, "on_each_pair's_order": {"agree": 1, "disagree": 0}, "mean_difference": 0.41, "mean_absolute_difference_as_percent_of_the_mean_size": 55.4, "mean_absolute_difference_in_changes_between_members_as_percent_of_their_mean_size": 2.9}}}, {"quantity": "the saddle's energy from the gas, in eV", "methods_and_checks": ["Plane-wave PAW DFT on slabs in VASP 6.6.1, with no zero-point terms. A learned potential proposed the structures, r²SCAN+rVV10 converged them, and any other method is a single point on those. Where 17 saddles from the same search were set against experiments, mostly for small molecules on silicon and metals, r²SCAN+rVV10's energy from the gas was off by 0.38 eV on average (70% of their mean size), and too low in 16. Against seven measured activation energies of eliminations from silanes, halodisilanes and germanes in the gas, r²SCAN+rVV10 with zero-point terms was off by 0.18 eV on average (8%), and missed our mark on the changes between like reactions (0.28 eV off, or about 100% of their mean size). On those molecules ωB97M-V (7%) and CCSD(T) (5%) met our marks. These checks, and any counts of repeated searches, are from calculations in our DFT code, another code. The quickest 26 of 28 steps that were searched afresh in both codes had the same sort of outcome, though in one a search found only a part of the path. Their r²SCAN+rVV10 barriers and other energies differed by a mean 0.018 eV (under 2%), and by at most 0.05 eV but for two reaction energies (0.13 and 0.28 eV), whose searches probably found different products. The other 2 weren't compared. RPBE has no dispersion term, so can put a state that dispersion binds, as it does a large adsorbed molecule, far too high. The methods' agreement is therefore also counted without it. A value “on a cluster” is a hybrid's on the slab, corrected to the named method on a cluster that is cut from it, and so isn't independent of that hybrid's."], "members": [{"member": "amorphous SiO₂ with 4.1 F per nm²; site 2; (*O)SiF₃; bond to *O (a back bond)", "note": "Its own record lists a doubt.", "r²SCAN+rVV10": 0.17, "CCSD(T) on a cluster": 0.76, "HSE06-D3(BJ)": 0.44, "rev-vdW-DF2": 0.32, "RPBE": 1.08, "ωB97M-V on a cluster": 0.62}, {"member": "α-quartz SiO₂(0001) with 9.7 F per nm²; site 1; (*O)SiF₃; bond to *O (a back bond)", "note": "Its own record lists a doubt.", "r²SCAN+rVV10": 0.83, "CCSD(T) on a cluster": 1.44, "HSE06-D3(BJ)": 1.08, "rev-vdW-DF2": 0.87, "RPBE": 1.63, "ωB97M-V on a cluster": 1.3}], "agreement": {"margin": 0.03, "all methods but CCSD(T) on a cluster and RPBE and ωB97M-V on a cluster": {"on_each_member's_sign": {"agree": 2, "disagree": 0}, "on_each_pair's_order": {"agree": 1, "disagree": 0}}, "all methods": {"on_each_member's_sign": {"agree": 2, "disagree": 0}, "on_each_pair's_order": {"agree": 1, "disagree": 0}}, "HSE06-D3(BJ) against r²SCAN+rVV10": {"on_each_member's_sign": {"agree": 2, "disagree": 0}, "on_each_pair's_order": {"agree": 1, "disagree": 0}, "mean_difference": 0.26, "mean_absolute_difference_as_percent_of_the_mean_size": 52.0, "mean_absolute_difference_in_changes_between_members_as_percent_of_their_mean_size": 3.0}, "rev-vdW-DF2 against r²SCAN+rVV10": {"on_each_member's_sign": {"agree": 2, "disagree": 0}, "on_each_pair's_order": {"agree": 1, "disagree": 0}, "mean_difference": 0.095, "mean_absolute_difference_as_percent_of_the_mean_size": 19.0, "mean_absolute_difference_in_changes_between_members_as_percent_of_their_mean_size": 16.7}, "CCSD(T) on a cluster against r²SCAN+rVV10": {"on_each_member's_sign": {"agree": 2, "disagree": 0}, "on_each_pair's_order": {"agree": 1, "disagree": 0}, "mean_difference": 0.6, "mean_absolute_difference_as_percent_of_the_mean_size": 120.0, "mean_absolute_difference_in_changes_between_members_as_percent_of_their_mean_size": 3.0}, "RPBE against r²SCAN+rVV10": {"on_each_member's_sign": {"agree": 2, "disagree": 0}, "on_each_pair's_order": {"agree": 1, "disagree": 0}, "mean_difference": 0.855, "mean_absolute_difference_as_percent_of_the_mean_size": 171.0, "mean_absolute_difference_in_changes_between_members_as_percent_of_their_mean_size": 16.7}, "ωB97M-V on a cluster against r²SCAN+rVV10": {"on_each_member's_sign": {"agree": 2, "disagree": 0}, "on_each_pair's_order": {"agree": 1, "disagree": 0}, "mean_difference": 0.46, "mean_absolute_difference_as_percent_of_the_mean_size": 92.0, "mean_absolute_difference_in_changes_between_members_as_percent_of_their_mean_size": 3.0}}}, {"quantity": "the adsorption energy, in eV", "methods_and_checks": ["Plane-wave PAW DFT on slabs in VASP 6.6.1, with no zero-point terms. A learned potential proposed the structures, r²SCAN+rVV10 converged them, and any other method is a single point on those. Where 17 saddles from the same search were set against experiments, mostly for small molecules on silicon and metals, r²SCAN+rVV10's energy from the gas was off by 0.38 eV on average (70% of their mean size), and too low in 16. Against seven measured activation energies of eliminations from silanes, halodisilanes and germanes in the gas, r²SCAN+rVV10 with zero-point terms was off by 0.18 eV on average (8%), and missed our mark on the changes between like reactions (0.28 eV off, or about 100% of their mean size). On those molecules ωB97M-V (7%) and CCSD(T) (5%) met our marks. These checks, and any counts of repeated searches, are from calculations in our DFT code, another code. The quickest 26 of 28 steps that were searched afresh in both codes had the same sort of outcome, though in one a search found only a part of the path. Their r²SCAN+rVV10 barriers and other energies differed by a mean 0.018 eV (under 2%), and by at most 0.05 eV but for two reaction energies (0.13 and 0.28 eV), whose searches probably found different products. The other 2 weren't compared. RPBE has no dispersion term, so can put a state that dispersion binds, as it does a large adsorbed molecule, far too high. The methods' agreement is therefore also counted without it. A value “on a cluster” is a hybrid's on the slab, corrected to the named method on a cluster that is cut from it, and so isn't independent of that hybrid's."], "members": [{"member": "amorphous SiO₂ with 4.1 F per nm²; site 2; (*O)SiF₃; bond to *O (a back bond)", "note": "Its own record lists a doubt.", "r²SCAN+rVV10": -0.22, "CCSD(T) on a cluster": -0.16, "HSE06-D3(BJ)": -0.17, "rev-vdW-DF2": -0.14, "RPBE": 0.06, "ωB97M-V on a cluster": -0.18}, {"member": "α-quartz SiO₂(0001) with 9.7 F per nm²; site 1; (*O)SiF₃; bond to *O (a back bond)", "note": "Its own record lists a doubt.", "r²SCAN+rVV10": -0.26, "CCSD(T) on a cluster": -0.18, "HSE06-D3(BJ)": -0.19, "rev-vdW-DF2": -0.2, "RPBE": 0.09, "ωB97M-V on a cluster": -0.19}], "agreement": {"margin": 0.03, "all methods but CCSD(T) on a cluster and RPBE and ωB97M-V on a cluster": {"on_each_member's_sign": {"agree": 2, "disagree": 0}, "on_each_pair's_order": {"agree": 0, "disagree": 0, "too_close_to_tell": 1}}, "all methods": {"on_each_member's_sign": {"agree": 0, "disagree": 2}, "on_each_pair's_order": {"agree": 0, "disagree": 0, "too_close_to_tell": 1}}, "HSE06-D3(BJ) against r²SCAN+rVV10": {"on_each_member's_sign": {"agree": 2, "disagree": 0}, "on_each_pair's_order": {"agree": 0, "disagree": 0, "too_close_to_tell": 1}, "mean_difference": 0.06, "mean_absolute_difference_as_percent_of_the_mean_size": 25.0, "mean_absolute_difference_in_changes_between_members_as_percent_of_their_mean_size": 50.0}, "rev-vdW-DF2 against r²SCAN+rVV10": {"on_each_member's_sign": {"agree": 2, "disagree": 0}, "on_each_pair's_order": {"agree": 1, "disagree": 0}, "mean_difference": 0.07, "mean_absolute_difference_as_percent_of_the_mean_size": 29.2, "mean_absolute_difference_in_changes_between_members_as_percent_of_their_mean_size": 50.0}, "CCSD(T) on a cluster against r²SCAN+rVV10": {"on_each_member's_sign": {"agree": 2, "disagree": 0}, "on_each_pair's_order": {"agree": 0, "disagree": 0, "too_close_to_tell": 1}, "mean_difference": 0.07, "mean_absolute_difference_as_percent_of_the_mean_size": 29.2, "mean_absolute_difference_in_changes_between_members_as_percent_of_their_mean_size": 50.0}, "RPBE against r²SCAN+rVV10": {"on_each_member's_sign": {"agree": 0, "disagree": 2}, "on_each_pair's_order": {"agree": 0, "disagree": 0, "too_close_to_tell": 1}, "mean_difference": 0.315, "mean_absolute_difference_as_percent_of_the_mean_size": 131.2, "mean_absolute_difference_in_changes_between_members_as_percent_of_their_mean_size": 175.0}, "ωB97M-V on a cluster against r²SCAN+rVV10": {"on_each_member's_sign": {"agree": 2, "disagree": 0}, "on_each_pair's_order": {"agree": 0, "disagree": 0, "too_close_to_tell": 1}, "mean_difference": 0.055, "mean_absolute_difference_as_percent_of_the_mean_size": 22.9, "mean_absolute_difference_in_changes_between_members_as_percent_of_their_mean_size": 75.0}}}, {"quantity": "the reaction energy, in eV", "methods_and_checks": ["Plane-wave PAW DFT on slabs in VASP 6.6.1, with no zero-point terms. A learned potential proposed the structures, r²SCAN+rVV10 converged them, and any other method is a single point on those. Where 17 saddles from the same search were set against experiments, mostly for small molecules on silicon and metals, r²SCAN+rVV10's energy from the gas was off by 0.38 eV on average (70% of their mean size), and too low in 16. Against seven measured activation energies of eliminations from silanes, halodisilanes and germanes in the gas, r²SCAN+rVV10 with zero-point terms was off by 0.18 eV on average (8%), and missed our mark on the changes between like reactions (0.28 eV off, or about 100% of their mean size). On those molecules ωB97M-V (7%) and CCSD(T) (5%) met our marks. These checks, and any counts of repeated searches, are from calculations in our DFT code, another code. The quickest 26 of 28 steps that were searched afresh in both codes had the same sort of outcome, though in one a search found only a part of the path. Their r²SCAN+rVV10 barriers and other energies differed by a mean 0.018 eV (under 2%), and by at most 0.05 eV but for two reaction energies (0.13 and 0.28 eV), whose searches probably found different products. The other 2 weren't compared. RPBE has no dispersion term, so can put a state that dispersion binds, as it does a large adsorbed molecule, far too high. The methods' agreement is therefore also counted without it. A value “on a cluster” is a hybrid's on the slab, corrected to the named method on a cluster that is cut from it, and so isn't independent of that hybrid's."], "members": [{"member": "amorphous SiO₂ with 4.1 F per nm²; site 2; (*O)SiF₃; bond to *O (a back bond)", "note": "Its own record lists a doubt.", "r²SCAN+rVV10": -1.1, "CCSD(T) on a cluster": -0.64, "HSE06-D3(BJ)": -0.98, "rev-vdW-DF2": -1.0, "RPBE": -0.36, "ωB97M-V on a cluster": -0.74}, {"member": "α-quartz SiO₂(0001) with 9.7 F per nm²; site 1; (*O)SiF₃; bond to *O (a back bond)", "note": "Its own record lists a doubt.", "r²SCAN+rVV10": -0.65, "CCSD(T) on a cluster": -0.19, "HSE06-D3(BJ)": -0.55, "rev-vdW-DF2": -0.58, "RPBE": 0.05, "ωB97M-V on a cluster": -0.3}], "agreement": {"margin": 0.03, "all methods but CCSD(T) on a cluster and RPBE and ωB97M-V on a cluster": {"on_each_member's_sign": {"agree": 2, "disagree": 0}, "on_each_pair's_order": {"agree": 1, "disagree": 0}}, "all methods": {"on_each_member's_sign": {"agree": 1, "disagree": 1}, "on_each_pair's_order": {"agree": 1, "disagree": 0}}, "HSE06-D3(BJ) against r²SCAN+rVV10": {"on_each_member's_sign": {"agree": 2, "disagree": 0}, "on_each_pair's_order": {"agree": 1, "disagree": 0}, "mean_difference": 0.11, "mean_absolute_difference_as_percent_of_the_mean_size": 12.6, "mean_absolute_difference_in_changes_between_members_as_percent_of_their_mean_size": 4.4}, "rev-vdW-DF2 against r²SCAN+rVV10": {"on_each_member's_sign": {"agree": 2, "disagree": 0}, "on_each_pair's_order": {"agree": 1, "disagree": 0}, "mean_difference": 0.085, "mean_absolute_difference_as_percent_of_the_mean_size": 9.7, "mean_absolute_difference_in_changes_between_members_as_percent_of_their_mean_size": 6.7}, "CCSD(T) on a cluster against r²SCAN+rVV10": {"on_each_member's_sign": {"agree": 2, "disagree": 0}, "on_each_pair's_order": {"agree": 1, "disagree": 0}, "mean_difference": 0.46, "mean_absolute_difference_as_percent_of_the_mean_size": 52.6, "mean_absolute_difference_in_changes_between_members_as_percent_of_their_mean_size": 0.0}, "RPBE against r²SCAN+rVV10": {"on_each_member's_sign": {"agree": 1, "disagree": 1}, "on_each_pair's_order": {"agree": 1, "disagree": 0}, "mean_difference": 0.72, "mean_absolute_difference_as_percent_of_the_mean_size": 82.3, "mean_absolute_difference_in_changes_between_members_as_percent_of_their_mean_size": 8.9}, "ωB97M-V on a cluster against r²SCAN+rVV10": {"on_each_member's_sign": {"agree": 2, "disagree": 0}, "on_each_pair's_order": {"agree": 1, "disagree": 0}, "mean_difference": 0.355, "mean_absolute_difference_as_percent_of_the_mean_size": 40.6, "mean_absolute_difference_in_changes_between_members_as_percent_of_their_mean_size": 2.2}}}]}